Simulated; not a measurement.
{"formula": "La2MnRh4Sb3", "space_group": "P-4m2", "property": "electric field gradients and quadrupole couplings", "method": {"name": "r²SCAN", "program": "dft", "known_error": "In our tests on 74 crystals, none a known magnet or with a U, 83 quadrupole couplings lay typically 10% from the measured ones, but small ones can be far off, and in four salts with nearly degenerate d orbitals Fe's Mössbauer splittings were mostly 1.6 to 3 times too large."}, "notes": ["The gradients are for atoms at rest. Vzz is the tensor's principal value of largest size. A coupling is the size of eQVzz/h, for the isotope's tabulated quadrupole moment Q (Stone, IAEA, INDC(NDS)-0833, 2021). A site's number counts its element's sites in the structure's order.", "Spin–orbit coupling is left out, which can move the gradients at and beside Sb. In our tests it moved some heavy elements' by next to nothing, and Bi's in Bi₂Se₃ by over half.", "The remaining notes are on the crystal's structure and ground state.", "r²SCAN can give a metal moments that are too large, or that the real one lacks, and can choose the wrong order."], "caution": "Some of these results are doubtful; see the notes after them.", "structure": {"cell": {"a": 4.433, "c": 10.7}, "sites": [["La", "2g", 0, 0.5, 0.2478], ["Mn", "1a", 0, 0, 0], ["Rh", "1c", 0.5, 0.5, 0.5], ["Rh", "1d", 0, 0, 0.5], ["Rh", "2g", 0, 0.5, 0.8749], ["Sb", "1b", 0.5, 0.5, 0], ["Sb", "2g", 0, 0.5, 0.6338]], "relaxed_in": "r²SCAN", "starting_structure": "a calculated one from the Alexandria database"}, "values": {"sites": {"La": {"Vzz_1e21_V_per_m2": 2.07, "asymmetry": 0.7, "isotope": "139La", "quadrupole_coupling_size_MHz": 10.3, "highest_NQR_line_MHz": 2.09}, "Mn": {"Vzz_1e21_V_per_m2": 3.22, "asymmetry": 0.08, "isotope": "55Mn", "quadrupole_coupling_size_MHz": 25.7, "highest_NQR_line_MHz": 7.69}, "Rh1": {"Vzz_1e21_V_per_m2": -4.02, "asymmetry": 0.01}, "Rh2": {"Vzz_1e21_V_per_m2": -2.19, "asymmetry": 0.0}, "Rh3": {"Vzz_1e21_V_per_m2": 10.4, "asymmetry": 0.71}, "Sb1": {"Vzz_1e21_V_per_m2": -0.68, "asymmetry": 0.83, "Vzz_axis": "along c", "isotope": "121Sb", "quadrupole_coupling_size_MHz": 8.99, "highest_NQR_line_MHz": 2.44}, "Sb2": {"Vzz_1e21_V_per_m2": -4.73, "asymmetry": 0.55, "Vzz_axis": "along c (towards a neighbouring Rh)", "isotope": "121Sb", "quadrupole_coupling_size_MHz": 62.1, "highest_NQR_line_MHz": 17.7}}}, "ground_state": {"method": "r²SCAN", "program": "dft", "energy_above_hull_meV_per_atom": 0, "magnetic_order": "ferrimagnetic"}, "notes_on_the_results": {"notes": ["At Sb1, a coarser mesh of k-points changes the gradient by 12%.", "By Löwdin's projections, Sb1's p orbital along the axis of Vzz holds 1.19 electrons, and the two across it 1.24 each on average; Sb2's p orbital along the axis of Vzz holds 1.15 electrons, and the two across it 1.15 each on average. These counts move charge from anions to cations, so they compare only between sites with like neighbours, and to about 0.03 electron. In our tests an imbalance of under 0.2 electron followed the gradient poorly.", "At La, Mn, Rh1, Rh2 and Rh3, a coarser mesh of k-points may change the gradient by up to a quarter, or by 0.04 × 10²¹ V/m² where it is small.", "The gradients are those of the magnetic state, whose order, uneven filling of the orbitals or slight distortion can give a site a gradient or an asymmetry that the structure's symmetry forbids. Where it makes a site's atoms differ, the largest is given. Vzz runs from −4.73 to −4.05 at Sb2, from +1.99 to +2.07 at La, from −4.02 to −3.71 at Rh1, from −2.19 to −1.66 at Rh2 and from +9.8 to +10.4 at Rh3. An NQR line leaves out the hyperfine field of that order, which would split it.", "Where the asymmetry is near 1, Vzz's sign and axis say little."]}, "run_times": {"this_property": ["r²SCAN single point with electric field gradients, 2 runs (40 atoms, spin-polarised): 5.9 min (81 k-points) and 8.1 min (128 k-points) on 16 vCPUs (AMD EPYC).", "r²SCAN single point (40 atoms, 128 k-points, spin-polarised): 14 min on 16 vCPUs (AMD EPYC).", "Together these used 7.4 vCPU-hours."]}}